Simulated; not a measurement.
{"series": "The ions of MMe(CO)4, in the gas", "what_changes": "the central atom, M", "about": "These values are gathered from the members' own records, and the series may have further members that aren't given here. A pair of members is compared in the methods that have both. The methods disagree on it if two put it in opposite orders, each by more than any stated margin, and it's otherwise too close to tell if one is within that margin. Signs are counted likewise. A percentage is null where the mean size is within the margin. Agreement between methods doesn't show that they're right.", "quantities": [{"quantity": "the vertical ionisation energy, in eV", "methods_and_checks": ["Single points in PySCF, in a triple-zeta basis with diffuse functions (quadruple zeta for CCSD(T)), on ωB97X-D3(BJ) structures, with a shared spin–orbit shift and, unless the value is vertical, zero-point energy. A member may never have been made. The check that follows covers only the members that are marked as within it. On 24 measured vertical ionisation energies of transition metals' compounds (d⁰ and d¹⁰ halides and oxides, metallocenes and two carbonyls), ωB97M-V is off by a mean of 0.22 eV (2.3%), which passes the limit of 5% that was set beforehand, as do its trends."], "members": [{"member": "MnMe(CO)4", "ωB97M-V": 8.36, "PBE0-D3(BJ)": 8.48, "r²SCAN-D4": 8.69, "B2GP-PLYP-D3(BJ)": 9.24}, {"member": "CoMe(CO)4", "note": "The double hybrid lies 0.92 eV outside the other functionals' range for this value. Either side may be wrong, as where one determinant describes a species badly. In the reference determinant of B2GP-PLYP-D3(BJ), CoMe(CO)4⁺ at the neutral's structure is a mixture of spins (⟨S²⟩ is 0.94, against 0.75 for a pure doublet), which makes B2GP-PLYP-D3(BJ) less sure.", "ωB97M-V": 8.25, "PBE0-D3(BJ)": 8.4, "r²SCAN-D4": 8.73, "B2GP-PLYP-D3(BJ)": 9.65}, {"member": "RhMe(CO)4", "ωB97M-V": 8.67, "PBE0-D3(BJ)": 8.77, "r²SCAN-D4": 8.85, "B2GP-PLYP-D3(BJ)": 9.01}, {"member": "IrMe(CO)4", "ωB97M-V": 8.8, "PBE0-D3(BJ)": 8.9, "r²SCAN-D4": 8.91, "B2GP-PLYP-D3(BJ)": 9.02}], "agreement": {"margin": 0.05, "all methods": {"on_each_member's_sign": {"agree": 4, "disagree": 0}, "on_each_pair's_order": {"agree": 0, "disagree": 5, "too_close_to_tell": 1}}, "PBE0-D3(BJ) against ωB97M-V": {"on_each_member's_sign": {"agree": 4, "disagree": 0}, "on_each_pair's_order": {"agree": 6, "disagree": 0}, "mean_difference": 0.118, "mean_absolute_difference_as_percent_of_the_mean_size": 1.4, "mean_absolute_difference_in_changes_between_members_as_percent_of_their_mean_size": 8.7}, "r²SCAN-D4 against ωB97M-V": {"on_each_member's_sign": {"agree": 4, "disagree": 0}, "on_each_pair's_order": {"agree": 5, "disagree": 0, "too_close_to_tell": 1}, "mean_difference": 0.275, "mean_absolute_difference_as_percent_of_the_mean_size": 3.2, "mean_absolute_difference_in_changes_between_members_as_percent_of_their_mean_size": 64.3}, "B2GP-PLYP-D3(BJ) against ωB97M-V": {"on_each_member's_sign": {"agree": 4, "disagree": 0}, "on_each_pair's_order": {"agree": 0, "disagree": 5, "too_close_to_tell": 1}, "mean_difference": 0.71, "mean_absolute_difference_as_percent_of_the_mean_size": 8.3, "mean_absolute_difference_in_changes_between_members_as_percent_of_their_mean_size": 208.2}}}, {"quantity": "the adiabatic ionisation energy, in eV", "methods_and_checks": ["Single points in PySCF, in a triple-zeta basis with diffuse functions (quadruple zeta for CCSD(T)), on ωB97X-D3(BJ) structures, with a shared spin–orbit shift and, unless the value is vertical, zero-point energy. A member may never have been made. Each ion has the lowest form that any start reached. Other isomers weren't searched for, and may lie lower. The check that follows covers only the members that are marked as within it. On 23 measured adiabatic ionisation energies of transition metals' compounds (small oxides, carbonyls, Cp compounds and three monofluorides), ωB97M-V is off by a mean of 0.22 eV (2.9%), which passes the limit of 5% that was set beforehand, as do its trends."], "members": [{"member": "MnMe(CO)4", "note": "The methods disagree on the spin of MnMe(CO)4⁺: the doublet is lower in r²SCAN-D4 and B2GP-PLYP-D3(BJ), by up to 0.40 eV. The relaxed MnMe(CO)4⁺ is taken as the quartet in every method. The methods disagree on the spin of MnMe(CO)4⁺: the sextet is lower in ωB97M-V, by up to 0.10 eV. The relaxed MnMe(CO)4⁺ is taken as the quartet in every method. Its own record has more doubts.", "ωB97M-V": 7.57, "PBE0-D3(BJ)": 7.94, "r²SCAN-D4": 8.69, "B2GP-PLYP-D3(BJ)": 9.0}, {"member": "CoMe(CO)4", "note": "The double hybrid lies 0.98 eV outside the other functionals' range for this value. Either side may be wrong, as where one determinant describes a species badly. In the reference determinant of B2GP-PLYP-D3(BJ), CoMe(CO)4⁺ is a mixture of spins (⟨S²⟩ is 0.94, against 0.75 for a pure doublet), which makes B2GP-PLYP-D3(BJ) less sure.", "ωB97M-V": 7.34, "PBE0-D3(BJ)": 7.63, "r²SCAN-D4": 8.17, "B2GP-PLYP-D3(BJ)": 9.15}, {"member": "RhMe(CO)4", "ωB97M-V": 7.65, "PBE0-D3(BJ)": 7.84, "r²SCAN-D4": 8.02, "B2GP-PLYP-D3(BJ)": 8.11}, {"member": "IrMe(CO)4", "ωB97M-V": 7.83, "PBE0-D3(BJ)": 8.0, "r²SCAN-D4": 8.1, "B2GP-PLYP-D3(BJ)": 8.11}], "agreement": {"margin": 0.05, "all methods": {"on_each_member's_sign": {"agree": 4, "disagree": 0}, "on_each_pair's_order": {"agree": 0, "disagree": 5, "too_close_to_tell": 1}}, "PBE0-D3(BJ) against ωB97M-V": {"on_each_member's_sign": {"agree": 4, "disagree": 0}, "on_each_pair's_order": {"agree": 5, "disagree": 1}, "mean_difference": 0.255, "mean_absolute_difference_as_percent_of_the_mean_size": 3.4, "mean_absolute_difference_in_changes_between_members_as_percent_of_their_mean_size": 45.2}, "r²SCAN-D4 against ωB97M-V": {"on_each_member's_sign": {"agree": 4, "disagree": 0}, "on_each_pair's_order": {"agree": 2, "disagree": 4}, "mean_difference": 0.647, "mean_absolute_difference_as_percent_of_the_mean_size": 8.5, "mean_absolute_difference_in_changes_between_members_as_percent_of_their_mean_size": 194.2}, "B2GP-PLYP-D3(BJ) against ωB97M-V": {"on_each_member's_sign": {"agree": 4, "disagree": 0}, "on_each_pair's_order": {"agree": 0, "disagree": 5, "too_close_to_tell": 1}, "mean_difference": 0.995, "mean_absolute_difference_as_percent_of_the_mean_size": 13.1, "mean_absolute_difference_in_changes_between_members_as_percent_of_their_mean_size": 358.7}}}, {"quantity": "the adiabatic electron affinity, in eV", "methods_and_checks": ["Single points in PySCF, in a triple-zeta basis with diffuse functions (quadruple zeta for CCSD(T)), on ωB97X-D3(BJ) structures, with a shared spin–orbit shift and, unless the value is vertical, zero-point energy. A member may never have been made. Each ion has the lowest form that any start reached. Other isomers weren't searched for, and may lie lower. The check that follows covers only the members that are marked as within it. On 36 measured adiabatic electron affinities of transition metals' compounds (mostly oxides and carbonyls, with only two halides), ωB97M-V is off by a mean of 0.20 eV (9.8%), which passes the limit of 12% that was set beforehand, as do its trends."], "members": [{"member": "MnMe(CO)4", "note": "In B2GP-PLYP-D3(BJ) the vertical affinity is above the adiabatic one, by up to 0.39 eV in electronic energy, which a method's own lowest structures and states couldn't give. These are single points on ωB97X-D3(BJ)'s, so at least one of the two values is poor there. In the reference determinant of B2GP-PLYP-D3(BJ), MnMe(CO)4⁻ is a mixture of spins (⟨S²⟩ is 1.24, against 0.75 for a pure doublet), which makes B2GP-PLYP-D3(BJ) less sure.", "ωB97M-V": 1.79, "PBE0-D3(BJ)": 2.11, "r²SCAN-D4": 2.33, "B2GP-PLYP-D3(BJ)": 1.82}, {"member": "CoMe(CO)4", "note": "CoMe(CO)4⁻ has 1 stretched or broken Co–C bond (2.88 Å) and 1 new C–C contact at a bonding distance (1.55 Å). So this value isn't comparable with an intact ion's. The double hybrid lies 1.46 eV outside the other functionals' range for this value. Either side may be wrong, as where one determinant describes a species badly. In the reference determinant of B2GP-PLYP-D3(BJ), CoMe(CO)4⁻ is a mixture of spins (⟨S²⟩ is 1.38, against 0.75 for a pure doublet), which makes B2GP-PLYP-D3(BJ) less sure.", "ωB97M-V": 0.96, "PBE0-D3(BJ)": 1.32, "r²SCAN-D4": 1.4, "B2GP-PLYP-D3(BJ)": -0.5}, {"member": "RhMe(CO)4", "note": "In ωB97M-V the form found of RhMe(CO)4⁻ lies 0.05 eV above Rh(CO)4⁻ and CH3, so it's at best metastable, and a loose complex of those would be lower.", "ωB97M-V": 0.47, "PBE0-D3(BJ)": 0.72, "r²SCAN-D4": 0.92, "B2GP-PLYP-D3(BJ)": 0.56}, {"member": "IrMe(CO)4", "ωB97M-V": 0.43, "PBE0-D3(BJ)": 0.65, "r²SCAN-D4": 0.8, "B2GP-PLYP-D3(BJ)": 0.48}], "agreement": {"margin": 0.05, "all methods": {"on_each_member's_sign": {"agree": 3, "disagree": 1}, "on_each_pair's_order": {"agree": 3, "disagree": 2, "too_close_to_tell": 1}}, "PBE0-D3(BJ) against ωB97M-V": {"on_each_member's_sign": {"agree": 4, "disagree": 0}, "on_each_pair's_order": {"agree": 5, "disagree": 0, "too_close_to_tell": 1}, "mean_difference": 0.287, "mean_absolute_difference_as_percent_of_the_mean_size": 31.5, "mean_absolute_difference_in_changes_between_members_as_percent_of_their_mean_size": 10.7}, "r²SCAN-D4 against ωB97M-V": {"on_each_member's_sign": {"agree": 4, "disagree": 0}, "on_each_pair's_order": {"agree": 5, "disagree": 0, "too_close_to_tell": 1}, "mean_difference": 0.45, "mean_absolute_difference_as_percent_of_the_mean_size": 49.3, "mean_absolute_difference_in_changes_between_members_as_percent_of_their_mean_size": 11.4}, "B2GP-PLYP-D3(BJ) against ωB97M-V": {"on_each_member's_sign": {"agree": 3, "disagree": 1}, "on_each_pair's_order": {"agree": 3, "disagree": 2, "too_close_to_tell": 1}, "mean_difference": -0.322, "mean_absolute_difference_as_percent_of_the_mean_size": 44.7, "mean_absolute_difference_in_changes_between_members_as_percent_of_their_mean_size": 102.2}}}, {"quantity": "the peak of the total cross section for ionisation by electrons, in Å²", "methods_and_checks": ["The binary-encounter-Bethe (BEB) model, on PySCF's Hartree–Fock orbitals with its threshold moved to DFT's ionisation energy, or on G₀W₀'s levels from ωB97X-D3(BJ). Both have core potentials beyond Ne. On 1 measured peak cross section of a transition metal's compound, BEB on Hartree–Fock's levels is off by 0.30 Å² (2.0%), but that is too few to judge."], "members": [{"member": "MnMe(CO)4", "BEB on Hartree–Fock's levels": 16.3, "BEB on G₀W₀'s levels": 19.3}, {"member": "CoMe(CO)4", "BEB on Hartree–Fock's levels": 15.8, "BEB on G₀W₀'s levels": 18.8}, {"member": "RhMe(CO)4", "BEB on Hartree–Fock's levels": 18.1, "BEB on G₀W₀'s levels": 21.2}, {"member": "IrMe(CO)4", "BEB on Hartree–Fock's levels": 18.3, "BEB on G₀W₀'s levels": 21.3}], "agreement": {"BEB on G₀W₀'s levels against BEB on Hartree–Fock's levels": {"on_each_member's_sign": {"agree": 4, "disagree": 0}, "on_each_pair's_order": {"agree": 6, "disagree": 0}, "mean_difference": 3.02, "mean_absolute_difference_as_percent_of_the_mean_size": 17.7, "mean_absolute_difference_in_changes_between_members_as_percent_of_their_mean_size": 3.2}}}, {"quantity": "the mean static electronic polarisability, in Å³", "methods_and_checks": ["ωB97M-V without its VV10 term, in PySCF, with all electrons in x2c-TZVPPall and diffuse functions. The polarisability is the electronic part alone, from the dipole in small static fields. The check that follows covers only the members that are marked as within it. On 16 measured polarisabilities (of hydrides, halides, three metallocenes and OsO4), ωB97M-V is off by a mean of 0.31 Å³ (3.6%), which passes the limit of 6% that was set beforehand, as do its trends."], "members": [{"member": "MnMe(CO)4", "ωB97M-V": 15.6}, {"member": "CoMe(CO)4", "ωB97M-V": 15.2}, {"member": "RhMe(CO)4", "ωB97M-V": 16.3}, {"member": "IrMe(CO)4", "ωB97M-V": 16.6}]}]}